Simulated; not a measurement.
{"formula": "Y4AsS3", "space_group": "I4/mmm", "property": "plasma frequency and Fermi velocity", "method": {"name": "r²SCAN", "program": "The DFT code and BoltzTraP2 26.3.1", "known_error": "In our tests on 28 metals, its plasma frequencies missed the measured ones by 13% in the median and were mostly too high, most of all in the magnets Fe and FeSn, at 1.7 and 2.6 times the measured."}, "notes": ["BoltzTraP2 interpolated the bands from 1881 irreducible k-points. The sums over the Fermi surface are at 300 K, without spin–orbit coupling. The plasma frequency is Drude's, unscreened. All electrons are taken to have one mean free path λ, which isn't calculated. Correlations that make electrons heavier are left out."], "structure": {"cell": {"a": 5.608, "c": 11.207}, "sites": [["Y", "4c", 0, 0.5, 0], ["Y", "4e", 0, 0, 0.2508], ["As", "2a", 0, 0, 0], ["S", "2b", 0, 0, 0.5], ["S", "4d", 0, 0.5, 0.25]], "relaxed_in": "r²SCAN", "starting_structure": "a calculated one, made by putting other elements into a structure from the Materials Project or the Crystallography Open Database and relaxing it with the learned potential PET-OMat"}, "values": {"plasma_frequency_eV": 5.67, "rms_fermi_velocity_1e5_m_per_s": 8.37, "resistivity_times_mean_free_path_1e-16_ohm_m2": 13.3, "lowest_plasma_frequency_eV": 5.29, "highest_plasma_frequency_eV": 5.85, "resistivity_times_mean_free_path_along_best_axis_1e-16_ohm_m2": 12.6, "resistivity_times_mean_free_path_along_worst_axis_1e-16_ohm_m2": 15.3}, "ground_state": {"method": "r²SCAN", "program": "dft", "energy_above_hull_meV_per_atom": 0, "magnetic_order": "none"}, "notes_on_the_results": {"notes": ["The plasma frequency is 5.85 eV in the ab plane and 5.29 along c, with a root mean square of 5.67. On their own k-mesh, these sums have 0.39 states per eV and atom at the Fermi level.", "The resistivity times λ is 12.6 × 10⁻¹⁶ Ω m² in the ab plane and 15.3 along c, with a harmonic mean of 13.3."]}, "run_times": {"this_property": ["r²SCAN single point with band energies, 2 runs (8 atoms, 245 k-points): 14 s (bands at 50 k-points) and 16 s (bands at 114 k-points) on 4 vCPUs (AMD EPYC).", "r²SCAN single point with band energies, 7 runs (8 atoms, 245 k-points): from 10 s (bands at 320 k-points) to 35 s (bands at 1,881 k-points) on 16 vCPUs (AMD EPYC), summing to 2.0 min.", "BoltzTraP2, band interpolation and Boltzmann transport, 5 runs (8 atoms, 6 bands): from 10 s (114 irreducible k-points) to 29 s (1,881 irreducible k-points) on 4 vCPUs (Intel Xeon), summing to 80 s.", "Together these used 40 vCPU-minutes."]}}